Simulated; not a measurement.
{"formula": "CrV6Sb3O24", "space_group": "R3", "property": "orbital make-up of the electronic states", "method": {"name": "r²SCAN+U (U = 1 eV on Cr and 1 eV on V), with Löwdin's projections of the states", "program": "our DFT code", "known_error": "In our tests on eleven compounds of Cr to Ni, VASP's U, which acts on other orbitals than our DFT code's, gave the d states 1 to 9 points more of the valence edge, in one made the lowest empty state another band's, and moved the d states' centre up by up to 0.4 eV and the anion's p down by up to 0.6 in the five where those were compared, while another choice of orbitals often changes a share by 10 to 60% of itself."}, "notes": ["Our DFT code projects the states on free atoms' orbitals, made orthogonal by Löwdin's method, and our own script averages over energy, so counts and shares are approximate.", "A shell's centre is the mean energy of the middle 80% of its filled states, over all its element's atoms, and its marks are the means around their 10% and 90% points. Its count includes its share of the bonds, so a formally empty shell has one too.", "What a shell has below the lowest energy that is counted, as in the 2s bands of N, O and F, is left out, so its count can be short.", "Energies are from the valence-band top, and states are counted down to −12 eV, or −17 for Sb 5s. A shell may have gaps between its marks, so its centre is a mean and needn't be a level. Weight in a distant band can pull a mark far out, and the centre too.", "The U lowers the filled states of the shell that it acts on and raises the empty ones, so these figures depend on its size.", "The shares of the highest filled and the lowest empty state are means over any states that are degenerate with them. Those within 0.3 eV can differ, since a flatter band nearby can outweigh that state.", "The rest of the states lies in shells that aren't named, such as most elements' outer s, or in no orbital, as between the atoms. Most metals' empty p shells aren't projected on, so their neighbours' counts and shares take in part of that weight.", "These states are calculated without spin–orbit coupling, which would split Sb 5p.", "The remaining notes are on the crystal's structure and ground state.", "In our tests on oxides, the gap in r²SCAN with a U missed measured ones by 0.5 eV on average, and was about as often too wide as too narrow.", "r²SCAN+U can choose the wrong magnetic order, or give one to a crystal that really has none."], "caution": "The crystal's structure or ground state is in some doubt; see the notes after the results.", "values": {"filled_shells": {"Cr 3d": {"electrons_per_atom": 4.0, "centre_eV": -2.15, "lower_mark_eV": -4.6, "upper_mark_eV": 0.0}, "V 3d": {"electrons_per_atom": 2.9, "centre_eV": -3.83, "lower_mark_eV": -5.7, "upper_mark_eV": -2.3}, "Sb 5s": {"electrons_per_atom": 0.6, "centre_eV": -8.68, "lower_mark_eV": -8.8, "upper_mark_eV": -8.3}, "Sb 5p": {"electrons_per_atom": 1.0, "centre_eV": -5.66, "lower_mark_eV": -5.9, "upper_mark_eV": -3.9}, "O 2p": {"electrons_per_atom": 4.8, "centre_eV": -2.88, "lower_mark_eV": -5.4, "upper_mark_eV": -1.2}}, "shares_within_0.3_eV_of_the_valence_band_top_percent": {"Cr 3d": 52, "O 2p": 37, "V 3d": 7, "the rest": 3}, "shares_within_0.3_eV_of_the_conduction_band_bottom_percent": {"V 3d": 57, "O 2p": 18, "Sb 5s": 12, "Cr 3d": 3, "Sb 5p": 1, "the rest": 9}, "shares_of_the_highest_filled_state_percent": {"Cr 3d": 51, "O 2p": 40, "V 3d": 5, "the rest": 3}, "shares_of_the_lowest_empty_state_percent": {"V 3d": 60, "O 2p": 14, "Sb 5s": 12, "Cr 3d": 5, "the rest": 8}, "other_spins_edge_below_the_valence_band_top_eV": 0.78, "other_spins_edge_above_the_conduction_band_bottom_eV": 0.07, "top_and_bottom_have_opposite_spins": true}, "structure": {"cell": {"a": 8.875, "c": 23.284}, "sites": [["Cr", "3a", 0, 0, -0.0045], ["V", "9b", 0.002, 0.2825, 0.1036], ["V", "9b", 0.0074, 0.7197, 0.6029], ["Sb", "3a", 0, 0, 0.2091], ["Sb", "3a", 0, 0, 0.4985], ["Sb", "3a", 0, 0, 0.7133], ["O", "9b", 0.071, 0.8628, 0.2558], ["O", "9b", -0.0154, 0.1692, 0.7629], ["O", "9b", 0.01, 0.1842, 0.0445], ["O", "9b", 0.0792, 0.8711, 0.5476], ["O", "9b", 0.1971, 0.4617, 0.8265], ["O", "9b", 0.1546, 0.6611, 0.6123], ["O", "9b", 0.2073, 0.4588, 0.1169], ["O", "9b", 0.1553, 0.6724, 0.3318]], "relaxed_in": "r²SCAN+U (U = 1 eV on Cr and 1 eV on V)", "starting_structure": "a guess, made by putting other elements into another crystal's structure, and relaxing or resizing it with learned potentials"}, "ground_state": {"method": "r²SCAN+U", "program": "our DFT code", "energy_above_hull_meV_per_atom": 0, "magnetic_order": "ferromagnetic", "kind_of_order_is_decided_in_this_method": false}, "notes_on_the_results": {"notes": ["The remaining notes are on the crystal's structure and ground state.", "The crystal's relaxation moved far from the starting structure.", "The magnetic order is undecided, since the lowest states are too close to rank with confidence. The spins lie 8.9 Å or more apart and hardly couple, so they would be paramagnetic at all but the lowest temperatures.", "The gap depends on the order: in r²SCAN+U and on the same k-points, another state, with opposed spins and no net moment, has a gap that is 0.06 eV wider."]}, "run_times": {"this_property": ["Our DFT code, r²SCAN+U single point with density of states (34 atoms, 4×4×4 k-mesh, 8×8×8 k-mesh for the density of states, spin-polarised): 4.6 min on 16 vCPUs (AMD EPYC)."]}}